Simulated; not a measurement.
{"formula": "La4ZnAl", "space_group": "C2/m", "property": "magnetic moments under pressure", "method": {"name": "r²SCAN, from cells of slightly less and more volume with the shape and atoms relaxed, at 0 K", "program": "dft", "known_error": "In our tests of r²SCAN on three strongly magnetic metals, the net moment's fall with pressure was within 12% of the measured one in two of them, but three times too small in YFe₂, and in 29 crystals whose d ln m/d ln V was 1 or more, another meta-GGA found no magnetic order in half, and typically differed by a factor of two in the rest."}, "notes": ["The remaining notes are on the crystal's structure and ground state.", "r²SCAN can give a metal moments that are too large, or that the real one lacks, and can choose the wrong order."], "structure": {"cell": {"a": 12.752, "b": 3.889, "c": 7.833, "beta": 107.84}, "sites": [["La", "4i", 0.3557, 0, 0.6829], ["La", "4i", 0.3594, 0, 0.1747], ["Zn", "2a", 0, 0, 0], ["Al", "2c", 0, 0, 0.5]], "relaxed_in": "r²SCAN", "starting_structure": "a calculated one from the Alexandria database"}, "values": {"log_moment_slope_with_log_volume": 0.56, "hydrostatic_bulk_modulus_GPa": 35.4}, "ground_state": {"method": "r²SCAN", "program": "dft", "energy_above_hull_meV_per_atom": 32, "magnetic_order": "ferromagnetic"}, "notes_on_the_results": {"notes": ["With 2% less and more volume (steps of 0.02 in ln V), and the shape and atoms relaxed, in the same magnetic order, the pressure changes by +0.73 and −0.69 GPa, which is a bulk modulus of 35.4 GPa. Each 1% of volume changes a by 0.49%, b by 0.25% and c by 0.23%, and the angles too.", "The integral of the spin density's size, which is 0.45 μB per atom, changes by −1.19% when squeezed and by +1.04% when stretched, so d ln m/d ln V is 0.56. The net moment changes by −0.017 and +0.016 μB per formula unit."]}, "run_times": {"this_property": ["r²SCAN relaxation in a fixed cell, 7 runs (6 atoms, 540 k-points, spin-polarised): from 30 s to 82 s (both of those: 3 steps) on 16 vCPUs, summing to 6.1 min."]}}